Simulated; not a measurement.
{"formula": "PaTe2Cl2", "space_group": "C2/m", "property": "electric field gradients and quadrupole couplings", "method": {"name": "r²SCAN+rVV10", "program": "dft", "known_error": "In our tests on 74 crystals, none a known magnet or with a U, 83 quadrupole couplings lay typically 10% from the measured ones, but small ones can be far off, and in four salts with nearly degenerate d orbitals Fe's Mössbauer splittings were mostly 1.6 to 3 times too large."}, "notes": ["The gradients are for atoms at rest. Vzz is the tensor's principal value of largest size. A coupling is the size of eQVzz/h, for the isotope's tabulated quadrupole moment Q (Stone, IAEA, INDC(NDS)-0833, 2021). A site's number counts its element's sites in the structure's order.", "Spin–orbit coupling is left out, which can move the gradients at and beside Pa and Te. In our tests it moved some heavy elements' by next to nothing, and Bi's in Bi₂Se₃ by over half.", "The gradients are those of the magnetic state, whose order, uneven filling of the orbitals or slight distortion can give a site a gradient or an asymmetry that the structure's symmetry forbids. Where it makes a site's atoms differ, the largest is given. An NQR line leaves out the hyperfine field of that order, which would split it.", "The remaining notes are on the crystal's structure and ground state.", "Few compounds of Pa have been made, so a missing competing phase is likelier than usual.", "A partly filled 5f shell has several states in r²SCAN, and a calculation can end in one that is up to 0.1 eV per atom above the lowest, with another gap and another ranking of the magnetic orders. In our tests, r²SCAN's volumes for metals with moments on uranium, plutonium or americium ran from 6% too small to 15% too large.", "The ground state's moments on protactinium are the spins alone, without the orbital moments that spin–orbit coupling brings. The real moments on protactinium, and their order, may be quite different, and in many such metals they vanish.", "DFT can miss strong correlation in the 5f bands of protactinium, so the real states at the Fermi level may be quite different.", "Without a U, r²SCAN+rVV10 can turn an insulating oxide or halide with moments into a metal.", "r²SCAN+rVV10 can give a metal moments that are too large, or that the real one lacks, and can choose the wrong order."], "caution": "Some of these results are doubtful; see the notes after them.", "values": {"sites": {"Pa": {"Vzz_1e21_V_per_m2": null}, "Te1": {"Vzz_1e21_V_per_m2": 53.9, "asymmetry": 0.23}, "Te2": {"Vzz_1e21_V_per_m2": 56.8, "asymmetry": 0.21}, "Cl": {"Vzz_1e21_V_per_m2": 5.05, "asymmetry": 0.82, "Vzz_axis": "at 42° to its shortest bond (to Pa)", "isotope": "35Cl", "quadrupole_coupling_size_MHz": 9.98, "highest_NQR_line_MHz": 5.53}}}, "structure": {"cell": {"a": 6.967, "b": 13.302, "c": 7.237, "beta": 114.31}, "sites": [["Pa", "4g", 0, 0.146, 0], ["Te", "4i", 0.1347, 0, 0.3723], ["Te", "4i", 0.3838, 0, 0.1384], ["Cl", "8j", 0.206, 0.2193, 0.7629]], "relaxed_in": "r²SCAN+rVV10", "starting_structure": "a calculated one from the Alexandria database"}, "ground_state": {"method": "r²SCAN+rVV10", "program": "dft", "energy_above_hull_meV_per_atom": 28, "magnetic_order": "antiferromagnetic", "kind_of_order_is_decided_in_this_method": false}, "notes_on_the_results": {"notes": ["In 10²¹ V/m², Vzz comes out as −6.48 (asymmetry 0.90) at Pa. That isn't given as a value, since the f shell may be partly filled, and this calculation can't be relied on for which of its orbitals are filled.", "By Löwdin's projections, Cl's p orbital along the axis of Vzz holds 1.69 electrons, and the two across it 1.80 each on average. These counts move charge from anions to cations, so they compare only between sites with like neighbours, and to about 0.03 electron. In our tests an imbalance of under 0.2 electron followed the gradient poorly.", "At Te1 and Te2, a coarser mesh of k-points may change the gradient by up to a quarter, or by 0.04 × 10²¹ V/m² where it is small.", "Where the asymmetry is near 1, Vzz's sign and axis say little.", "The remaining notes are on the crystal's structure and ground state.", "The magnetic order is undecided, since the lowest states are too close to rank with confidence.", "In its magnetic order, a distortion strains the crystal by up to 0.2% and shifts atoms by up to 0.01 Å, which is averaged out in the structure that is given.", "Spin–orbit coupling takes the ground state's density of states at the Fermi level from 0.41 to 0.51 per eV per atom."]}, "run_times": {"this_property": ["r²SCAN+rVV10 single point with electric field gradients, 2 runs (20 atoms, spin-polarised): 2.0 min (168 k-points) and 19 min (350 k-points) on 16 vCPUs.", "r²SCAN+rVV10 single point (20 atoms, 192 k-points, spin-polarised): 2.9 min on 16 vCPUs (AMD EPYC).", "Together these used 6.4 vCPU-hours."]}}